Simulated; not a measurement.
{"fragment": "Ru(Me-amd)2(CO)", "formula": "RuC9H18N4O", "abbreviations": {"Me-amd": "N,N'-dimethylacetamidinate, C4H9N2"}, "face": "Ru(0001)", "about": "Part of a network of reactions for the thermal atomic layer deposition of Ru on itself. The slab was cut from the crystal at rev-vdW-DF2's lattice (a = 2.711, c = 4.276 Å), and is 6.4 Å thick, with its lowest 50% of atoms held. In rev-vdW-DF2's tests of this slab with Cl, CO and an adatom, a finer k-mesh than the energies' moved an energy of adsorption by up to 0.01 eV (0.5%), a wider cell (where the site was the same) by 0.01 eV (0.6%), and more held layers by 0.07 eV (3.3%), where the percentages are of those energies' mean size.", "method": "Plane-wave PAW DFT. rev-vdW-DF2 made the structures and vibrations, from starts that learned potentials proposed, and r²SCAN+rVV10, optB88-vdW and RPBE are single points on those structures. optB88-vdW is close kin to rev-vdW-DF2, so their agreement shows little, and RPBE has no dispersion, so it binds large fragments too weakly. A star marks what is adsorbed. Each fragment is alone in its cell on a clean face, where a film that grows is crowded and rough. Energies are electronic, with no zero-point energy unless they say so. The slab is Ru100, with its lowest 50 atoms held, in a cell of 1.59 nm² by 25 Å, with a dipole correction. Its k-mesh is 2×2 shifted for structures and 3×3 shifted for energies, which are extrapolated from a Gaussian smearing of 0.2 eV. Each energy had a search for lower electronic states. rev-vdW-DF2's also tested for a magnet, and the other methods have spin only where it found one. Free molecules and solids were relaxed in rev-vdW-DF2 too, in cells and meshes of their own, and each method has one cutoff for them and the slab. Atoms count as bonded within 1.22 times the sum of their covalent radii plus 0.1 Å, and hollows of different stacking aren't told apart. Wavenumbers are with the slab held still, so by the reduced mass the stretch of a bond to one of its atoms is too low, by up to about half where that atom is much the lighter.", "search": "The learned potential PET-MAD relaxed 64 starts, which were made by docking it at random sites. It then tried 32 changes to the lowest. Another learned potential relaxed 96 more starts. DFT relaxed 4 of the proposed structures.", "known_errors": ["Against 9 binding energies of H, O and small molecules on Ru, Rh and Ir, derived from measurements, the mean absolute error was 0.33 eV (29% of the mean size) in rev-vdW-DF2, 0.49 (43%) in r²SCAN+rVV10, 0.33 (29%) in optB88-vdW and 0.29 (25%) in RPBE. In rev-vdW-DF2, all of them were too strong. RPBE's error is mostly that of NH₃ and two alkanes, which it binds too weakly or not at all. In rev-vdW-DF2, 7 differences between them of over 0.2 eV (0.61 on average) were 25% off, and 100% had the right sign. So rev-vdW-DF2 missed our pass mark (0.2 eV and 25%, with differences under 50% off and 85% right in sign). Trends between faces are barely tested. No measured case had a halogen, a precursor or a large ligand, or was on Mo or a compound.", "In all 26 whole reactions that were checked against tabulated enthalpies (of metal halides, carbonyls and RuO₄), all four methods put the way from the gaseous precursor to the film too far uphill, by a mean 1.6 to 1.9 eV a molecule (47% to 57% of the mean size). Their spread doesn't show this error, and how it's shared among the steps is unknown.", "A random 75 early fragments were searched again, about three times as hard and from another seed. In rev-vdW-DF2 that found a state over 0.1 eV lower (3% of a mean formation energy) in 6 of them, by at most 0.8 eV. The larger ones among them had had about 50 to 65 starts on PET-MAD, where later ones have 112."], "first_starts_that_became_something_else_on_PET-MAD": {"Ru(Me-amd)2* + CO*": 4, "Ru(CH3NC(CH3)N(CH3)CO)(Me-amd)*": 2}, "formation_energy_eV": {"reaction": "Ru(solid) + 9 CH4(g) + 4 NH3(g) + H2O(g) → Ru(Me-amd)2(CO)* + 16 H2(g)", "rev-vdW-DF2": 7.37, "r²SCAN+rVV10": 8.29, "optB88-vdW": 7.14, "RPBE": 13.1, "range": "5.96 eV, 66% of their mean size (1.15 eV without RPBE)", "signs": "agree"}, "in_rev-vdW-DF2": {"bonded": "Ru to 2 Ru; N to 1 Ru (×4); C to 1 Ru (×2)", "bonds_to_the_slab_Å": {"Ru1–Ru(s)": [2.7, 2.73], "N6–Ru(s)": [2.12], "C7–Ru(s)": [2.21], "N12–Ru(s)": [2.1], "N21–Ru(s)": [2.1], "C22–Ru(s)": [2.21], "N27–Ru(s)": [2.1]}, "own_bonds_Å": {"Ru1–N6": 2.04, "C2–N6": 1.46, "N6–C7": 1.46, "C7–C8": 1.51, "Ru1–N12": 2.15, "C7–N12": 1.47, "N12–C13": 1.47, "Ru1–N21": 2.06, "C17–N21": 1.46, "N21–C22": 1.46, "C22–C23": 1.51, "Ru1–N27": 2.16, "C22–N27": 1.47, "N27–C28": 1.47, "Ru1–C32": 1.86, "C32–O33": 1.17}, "bader_charge_e": -0.77, "bader_charges_e": {"Ru1": 0.93, "C2": 0.32, "N6": -0.97, "C7": 0.45, "C8": 0.02, "N12": -0.95, "C13": 0.32, "C17": 0.31, "N21": -0.97, "C22": 0.45, "C23": 0.02, "N27": -0.96, "C28": 0.32, "C32": 0.84, "O33": -1.13}, "work_function_eV": {"clean": 5.29, "with_it": 4.45}, "d_band_centre_of_the_bonded_atoms_when_clean_eV": -1.46, "largest_move_of_a_slab_atom_Å": 0.16, "wavenumbers_cm-1": "45 61 83 93 103 110 136 165 167 172 184 191 203 249 252 268 283 290 302 313 315 332 337 339 341 346 354 395 405 433 484 486 491 502 509 512 547 553 623 627 714 718 819 827 991 995 1011 1016 1057 1058 1070 1072 1082 1084 1110 1111 1116 1122 1147 1150 1188 1189 1339 1341 1357 1362 1381 1383 1388 1389 1408 1410 1412 1414 1427 1430 1431 1432 1442 1445 1902 2668 2711 2871 2881 2883 2887 2929 2933 2951 2952 2995 3003 3004 3008 3010 3011 3034 3035", "poses_and_their_eV_above_it_on_the_structures_mesh": [["Ru to 2 Ru; N to 1 Ru (×4); C to 1 Ru (×2)", 0.0], ["Ru to 3 Ru; N to 1 Ru (×4); C to 1 Ru", 0.12], ["Ru to 3 Ru; N to 1 Ru (×4); C to 1 Ru (×2)", 0.17], ["Ru to 2 Ru; N to 1 Ru (×4); C to 1 Ru", 0.27]], "structure_Å": "Ru1 0.00 0.00 2.32; C2 -1.30 2.83 2.73; H3 -1.54 2.72 3.80; H4 -2.05 3.54 2.30; H5 -0.30 3.28 2.63; N6 -1.32 1.54 2.06; C7 -2.57 0.77 2.08; C8 -3.57 1.13 3.17; H9 -4.45 0.49 3.10; H10 -3.12 1.01 4.17; H11 -3.91 2.17 3.06; N12 -2.05 -0.60 2.08; C13 -2.69 -1.57 2.99; H14 -2.61 -1.24 4.04; H15 -3.75 -1.72 2.73; H16 -2.18 -2.53 2.88; C17 1.43 -2.79 2.70; H18 1.71 -2.70 3.76; H19 2.18 -3.49 2.23; H20 0.43 -3.26 2.63; N21 1.40 -1.49 2.05; C22 2.62 -0.68 2.08; C23 3.62 -1.00 3.17; H24 3.16 -0.90 4.18; H25 4.48 -0.33 3.11; H26 4.00 -2.03 3.06; N27 2.04 0.67 2.09; C28 2.62 1.65 3.01; H29 2.09 2.60 2.89; H30 3.69 1.84 2.79; H31 2.52 1.32 4.06; C32 0.00 -0.09 4.18; O33 -0.02 -0.16 5.35; Ru(s) 0.74 -1.28 0.06; Ru(s) -0.73 1.32 0.05; Ru(s) -3.40 1.17 0.08; Ru(s) -2.04 -1.13 0.05; Ru(s) 3.41 -1.12 0.07; Ru(s) 2.03 1.20 0.06"}, "run_times": ["a search for a fragment's poses with the learned potential PET-MAD (133 atoms): 683 s on 16 vCPUs (AMD EPYC).", "relaxations with a learned potential, and not DFT (133 atoms): 25 s on one shared H100.", "rev-vdW-DF2 relaxation of a slab, 5 runs (100 to 133 atoms): 82 to 410 s each on 16 vCPUs (AMD EPYC).", "rev-vdW-DF2 single point on a slab, with a search for lower electronic states, 3 runs (100 to 133 atoms): 47 to 781 s each on 16 vCPUs (AMD EPYC).", "r²SCAN+rVV10 single point on a slab, with a search for lower electronic states, 2 runs (100 to 133 atoms): 266 to 321 s each on 16 vCPUs (AMD EPYC).", "optB88-vdW single point on a slab, with a search for lower electronic states, 2 runs (100 to 133 atoms): 78 to 136 s each on 16 vCPUs (AMD EPYC).", "RPBE single point on a slab, with a search for lower electronic states, 2 runs (100 to 133 atoms): 54 to 85 s each on 16 vCPUs (AMD EPYC).", "rev-vdW-DF2 force constants of an adsorbate by finite differences in the DFT code, 6 runs (133 atoms): 883 to 1,259 s each on 16 vCPUs (AMD EPYC)."]}